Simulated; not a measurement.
{"formula": "LaCu6Ge2", "space_group": "P4/mmm", "property": "orbital make-up of the electronic states", "method": {"name": "r²SCAN, with Löwdin's projections of the states", "program": "our DFT code", "known_error": "In our tests on 61 crystals, our DFT code and VASP agreed within 0.05 eV on a centre and 1 point on a share nine times in ten, but another choice of orbitals often changes a share by 10 to 60% of itself, and typically moves a centre by 0.1 eV, or by 0.3 for an early metal's d and 0.7 for a metal's p."}, "notes": ["Our DFT code projects the states on free atoms' orbitals, made orthogonal by Löwdin's method, and our own script averages over energy, so counts and shares are approximate.", "A shell's centre is the mean energy of the middle 80% of its filled states, over all its element's atoms, and its marks are the means around their 10% and 90% points. Its count includes its share of the bonds, so a formally empty shell has one too.", "Energies are from the Fermi level, and states are counted down to −12 eV, or −17 for La 5d, Ge 4s and Ge 4p. A shell may have gaps between its marks, so its centre is a mean and needn't be a level. Weight in a distant band can pull a mark far out, and the centre too.", "Densities of states are of both spins, and are converged to about 5%, except beside narrow peaks and in dips. Those at the Fermi level are averaged over about 0.1 eV, so beside a steep edge they take in its tail.", "The rest of the states lies in shells that aren't named, such as most elements' outer s, or in no orbital, as between the atoms. Most metals' empty p shells aren't projected on, so their neighbours' counts and shares take in part of that weight.", "The d shell of La is wide enough to take in part of the neighbours' states, so its weight in the filled states and at the Fermi level can be too high.", "The f shell of La is empty in the free atom, so its count is mixed in from other states, and its weight in the filled states and at the Fermi level depends much on the projection."], "structure": {"cell": {"a": 4.175, "c": 7.874}, "sites": [["La", "1a", 0, 0, 0], ["Cu", "1b", 0, 0, 0.5], ["Cu", "1d", 0.5, 0.5, 0.5], ["Cu", "4i", 0, 0.5, 0.3265], ["Ge", "2h", 0.5, 0.5, 0.1651]], "relaxed_in": "r²SCAN", "starting_structure": "a calculated one from the Alexandria database"}, "values": {"filled_shells": {"La 5d": {"electrons_per_atom": 2.3, "centre_eV": -2.7, "lower_mark_eV": -8.1, "upper_mark_eV": -0.4}, "La 4f": {"electrons_per_atom": 0.2, "centre_eV": -2.04, "lower_mark_eV": -5.5, "upper_mark_eV": -0.2}, "Cu 3d": {"electrons_per_atom": 9.8, "centre_eV": -3.15, "lower_mark_eV": -4.5, "upper_mark_eV": -1.9}, "Ge 4s": {"electrons_per_atom": 1.4, "centre_eV": -9.07, "lower_mark_eV": -10.7, "upper_mark_eV": -3.2}, "Ge 4p": {"electrons_per_atom": 3.2, "centre_eV": -3.36, "lower_mark_eV": -6.5, "upper_mark_eV": -0.9}}, "states_at_the_fermi_level_per_eV_per_atom": 0.35, "mean_states_per_eV_per_atom_in_ranges_from_the_fermi_level": {"−1.5 to 0 eV": 0.43, "−0.3 to 0 eV": 0.32, "0 to 0.3 eV": 0.4, "0 to 1.5 eV": 0.31}, "shares_at_the_fermi_level_percent": {"La 5d": 22, "Cu 3d": 21, "Ge 4p": 20, "Ge 4s": 3, "La 4f": 3, "the rest": 30}, "states_at_the_fermi_level_per_eV_per_atom_of_its_element": {"La 5d": 0.7, "La 4f": 0.088, "Cu 3d": 0.11, "Ge 4s": 0.051, "Ge 4p": 0.32}}, "ground_state": {"method": "r²SCAN", "program": "our DFT code", "energy_above_hull_meV_per_atom": 69, "magnetic_order": "none"}, "notes_on_the_results": {"notes": ["Within 1.5 eV of the Fermi level the density of states, per eV and atom and averaged over about 0.1 eV, is highest (0.75) at the lower end of that range. Within 1.5 eV of the Fermi level it is lowest (0.25) at +1.05 eV."]}, "run_times": {"this_property": ["Our DFT code, r²SCAN single point with density of states (9 atoms, 405 k-points, 2,304-point k-mesh for the density of states): 17 s on 16 vCPUs (AMD EPYC)."]}}